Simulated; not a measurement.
{"material": "an amorphous solid of 75.0% PbO, 25.0% Ga₂O₃ by moles", "nominal_atomic_percent": {"Ga": 18.18, "O": 54.55, "Pb": 27.27}, "how_its_cells_were_made": "The learned potential PET-MAD-S 1.6 cooled 6 melts of about 99 atoms (starting temperature 3300 to 3900 K) at 73 to 85 K/ps, with its pressure corrected to DFT's, to 45% of their starting temperature, and then to 300 K in a few ps. VASP, in r²SCAN+rVV10 without spin, then relaxed each glass's atoms and volume at 0 K. Springs kept the hot anions from pairing. So fast a quench leaves more disorder than a real glass has, and the composition may really crystallise or unmix.", "cells": 6, "density": {"method": "The volume that VASP's r²SCAN+rVV10 gave after the learned potential's quench.", "known_error": "It was 4% from the measured density (root mean square) in 45 oxide glasses and dense films.", "g_per_cm3": 7.23}, "thermal_conductivity": {"method": "Calculated by the harmonic theory of Allen and Feldman, in r²SCAN+rVV10 without spin, by our plane-wave PAW DFT code. That relaxed each cell's atoms again at its volume, to 0.003 eV/Å, and found its force constants by perturbation theory, at 500 eV and Γ. They were interpolated to 4×4×4 wavevectors, with the long-ranged forces of the Born charges. A mode's diffusivity sums its couplings to the others by the heat flux, and we gave that sum's delta function a Gaussian's standard deviation of 0.76 to 0.78 meV, which is four spacings of the lower half of the modes. The modes have Bose–Einstein statistics, and the structure is frozen at every temperature. Anharmonicity, the long free paths of sound waves, any electrons' heat and a film's interfaces are left out.", "known_error": "It usually reads low, and it failed its check on films. For about 55 bulk oxide glasses at room temperature, it gave a median 0.8 of the measured value, and 0.65 to 1.1 for eight in ten. About a quarter of those were measured as diffusivities, which we multiplied by our own heat capacities. For 19 oxide and nitride films the median was 0.8 too, but that range was 0.5 to 1.6, and it predicted the changes between one laboratory's films no better than assuming none. In–Zn and In–Ga–Zn oxides read 0.45 to 0.75, and no oxide of Hf or Zr could be checked. Other temperatures are nearly unchecked, and the cold values can be much lower still, as Si₃N₄'s was at 100 K.", "numerical_tests": "In tests on three to fourteen oxide cells each, other k-points, a higher cutoff or HSE06 moved the value at 300 K by under 2%. Twice the atoms moved Al₂O₃'s by 2%, and SiO₂'s by −1 ± 8%. VASP's force constants, with our own sum, agreed within 3% in two cells.", "cautions": ["Some of these results are doubtful; see the notes after them."], "at_300_k_w_per_m_k": 0.352, "its_standard_error_over_the_cells": 0.008, "by_cell_at_300_k_w_per_m_k": {"1": 0.355, "2": 0.328, "3": 0.368, "4": 0.37, "5": 0.325, "6": 0.368}, "thermal_diffusivity_at_300_k_mm2_per_s": 0.185, "by_temperature_w_per_m_k": {"100 K": 0.22, "150 K": 0.273, "200 K": 0.31, "250 K": 0.335, "300 K": 0.352, "400 K": 0.373, "500 K": 0.384, "600 K": 0.391}, "notes_on_the_results": {"cautions": ["In cell 4, some interpolated modes away from Γ are imaginary, and are left out.", "In cell 4, halving or doubling the Gaussian changes the value at 100 K by 14%."]}}, "minimum_thermal_conductivity": {"method": "Cahill and Pohl's formula, for comparison, with the speeds of sound from Voigt's averages of VASP's r²SCAN+rVV10 elastic constants. For those a learned potential proposed how the ions follow a strain.", "known_error": "For about 75 oxides and nitrides, the value at 300 K was a median 1.0 times the measured one, and 0.7 to 1.6 for eight in ten. Such cells' Young's moduli average about a fifth under the measured ones, so the speeds are probably a tenth low.", "longitudinal_and_transverse_speeds_km_per_s": [2.7, 1.44], "at_300_k_w_per_m_k": 0.44, "at_high_temperature_w_per_m_k": 0.45}, "thermodynamics": {"method": "Our harmonic sums over the same r²SCAN+rVV10 modes of our DFT code, at constant volume.", "known_error": "They weren't checked against measurements. They leave out anharmonicity, expansion, the glass transition and the configurational entropy.", "heat_capacity_j_per_g_k": {"100 K": 0.148, "150 K": 0.192, "200 K": 0.224, "250 K": 0.247, "300 K": 0.264, "400 K": 0.284, "500 K": 0.296, "600 K": 0.302}, "vibrational_entropy_at_300_k_j_per_k_and_mole_of_atoms": 28.9, "zero_point_energy_mev_per_atom": 52.7}, "vibrations": {"method": "Our sums over the same harmonic r²SCAN+rVV10 modes and Allen–Feldman diffusivities of our DFT code, with the cells pooled. A participation ratio is 1 where all atoms share a mode's energy equally.", "known_error": "They weren't checked against measurements. In four cells of various glasses, VASP's wavenumbers agreed within about 5 cm⁻¹ (root mean square). So small a cell describes the lowest band poorly, and overstates a localised mode's participation ratio.", "columns": ["per cent of the modes", "their mean diffusivity in mm²/s", "per cent of the conductivity at 300 K", "their mean participation ratio at Γ", "per cent of the infrared intensity at Γ, by the Born charges of every cell"], "by_wavenumber_per_cm": {"0 to 50": [9.4, 0.32, 19.6, 0.22, 0.5], "50 to 100": [16.5, 0.196, 21.0, 0.24, 1.7], "100 to 150": [10.4, 0.157, 10.4, 0.33, 3.9], "150 to 200": [8.9, 0.161, 8.9, 0.33, 4.1], "200 to 250": [7.9, 0.163, 7.7, 0.29, 6.1], "250 to 300": [7.2, 0.173, 7.1, 0.27, 9.6], "300 to 350": [6.1, 0.171, 5.6, 0.2, 12.3], "350 to 400": [5.0, 0.211, 5.3, 0.18, 10.3], "400 to 450": [4.4, 0.202, 4.2, 0.17, 9.7], "450 to 500": [4.2, 0.162, 3.0, 0.16, 8.8], "500 to 550": [4.0, 0.136, 2.2, 0.12, 7.7], "550 to 600": [3.4, 0.11, 1.4, 0.09, 7.3], "600 to 650": [4.6, 0.132, 2.0, 0.12, 9.3], "650 to 700": [4.1, 0.1, 1.2, 0.11, 5.3], "700 to 750": [2.5, 0.066, 0.4, 0.07, 2.3], "750 to 800": [1.1, 0.017, 0.0, 0.03, 0.9], "800 to 850": [0.2, 0.005, 0.0, 0.02, 0.1]}}, "dielectric_response": {"method": "Perturbation theory in r²SCAN+rVV10 by our DFT code, on a shifted 2×2×2 mesh, with the ions' part from the harmonic modes at Γ. One soft mode can dominate that part in a cell, so these are medians over every cell.", "known_error": "These weren't themselves checked against measurements. In 356 oxide cells both constants were a median 2% above those of a method in VASP, whose static constant erred by about 25% against measured oxides. That one was 1.6 to 1.8 times too high for five of nine films with much La or Zr, and only 0.4 to 0.6 of the four highest measured constants, those of Nb₂O₅, SrTa₂O₆, LaLuO₃ and a bismuth borate.", "electronic_dielectric_constant": 4.55, "static_dielectric_constant": 17.5, "mean_born_charges_e": {"Ga": 2.85, "O": -2.33, "Pb": 2.75}}, "run_times": ["r²SCAN+rVV10 relaxation, perturbation theory with a field and Allen–Feldman sums in our DFT code, 6 runs (99 atoms): 754 to 1,185 s each on 16 vCPUs (AMD EPYC)."]}